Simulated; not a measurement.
{"formula": "K2CoBr4", "space_group": "P2_1/m", "property": "phonon spectrum", "method": {"name": "harmonic phonons by finite displacements in r²SCAN+U+rVV10", "program": "Our DFT code for the forces and phonopy 4.13 for the interpolation, with our own scripts for the force constants and sums", "known_error": "In our tests of r²SCAN, 11 of 136 crystals with a measured structure had an imaginary mode, and in 7 crystals whose lowest mode was at 20i to 73i cm⁻¹, VASP's lay within 9 cm⁻¹ of it."}, "notes": ["The force constants are from frozen waves at 8 distinct wavevectors, on a superlattice that is at least 14 Å across.", "Its magnetic state has less symmetry than its space group, as has any distortion that comes with it, which can split modes, and where it makes two kinds of one named point, the softer is listed.", "The LO–TO splitting is from Born charges and ε∞ found by perturbation theory in our DFT code with PBEsol+U, on the crystal as relaxed in PBEsol+U, with a U of 3.32 eV on Co, so the longitudinal modes and the highest frequency are less sure than the rest.", "The optical frequencies at Γ are without the shift of the longitudinal modes.", "The zone's boundary is listed only where a wave doubles the cell.", "The dispersion's lines are in the reciprocal axes of the conventional cell, and run from Γ up to the wave that doubles the primitive cell. A point with * is interpolated, which is least sure for the lowest branches, and can make a real mode imaginary. At ζ = 0 the longitudinal modes have their shift for that direction. The moments make some equivalent directions unlike. Each line is only one of those, and its indices don't say which.", "A negative frequency is an imaginary one.", "Wavevectors q are in the reciprocal axes of the conventional cell.", "The remaining notes are on the crystal's structure and ground state.", "In our tests on five chlorides and bromides, the gap in r²SCAN with a U was up to 1.5 eV too narrow.", "r²SCAN+U+rVV10 can choose the wrong magnetic order, or give one to a crystal that really has none."], "caution": "Some of these results are doubtful; see the notes after them.", "values": {"has_imaginary_modes": true, "most_imaginary_frequency_cm-1": -22, "most_imaginary_at": "Γ", "highest_frequency_cm-1": 262, "optical_frequencies_at_gamma_cm-1": [-22, 7, 31, 35, 39, 47, 52, 55, 58, 61, 65, 66, 70, 73, 74, 75, 85, 86, 86, 93, 97, 98, 102, 108, 109, 115, 118, 122, 122, 141, 144, 179, 180, 234, 236, 244, 246, 251, 251], "highest_longitudinal_frequency_at_gamma_cm-1": 262, "frequencies_at_zone_boundary_cm-1": {"q = (1/2, 0, 0)": [-15, -11, 16, 23, 37, 39, 43, 46, 49, 50, 50, 55, 55, 64, 65, 67, 68, 71, 79, 80, 84, 86, 86, 94, 97, 105, 107, 112, 113, 125, 132, 138, 142, 142, 179, 182, 234, 237, 243, 245, 255, 260], "q = (1/2, 0, 1/2)": [-11, 13, 20, 20, 27, 28, 32, 34, 45, 46, 56, 57, 59, 59, 61, 69, 74, 78, 83, 84, 85, 90, 93, 94, 98, 107, 109, 112, 118, 125, 129, 131, 138, 140, 180, 180, 235, 235, 243, 245, 254, 262], "q = (0, 0, 1/2)": [8, 17, 25, 29, 31, 31, 32, 34, 44, 52, 53, 56, 58, 62, 68, 74, 75, 76, 77, 84, 86, 86, 90, 94, 94, 98, 110, 110, 115, 118, 127, 135, 140, 148, 180, 181, 234, 235, 245, 250, 252, 260], "q = (1/2, 1/2, 0)": [20, 20, 30, 30, 39, 39, 46, 46, 51, 51, 52, 52, 59, 59, 68, 68, 79, 79, 82, 82, 87, 87, 94, 94, 100, 100, 112, 112, 118, 118, 131, 131, 139, 139, 177, 177, 241, 241, 244, 244, 251, 251], "q = (0, 1/2, 0)": [22, 22, 28, 28, 32, 32, 33, 33, 49, 49, 63, 63, 67, 67, 69, 69, 79, 79, 81, 81, 88, 88, 96, 96, 104, 104, 112, 112, 115, 115, 120, 120, 141, 141, 176, 176, 241, 241, 246, 246, 248, 248], "q = (1/2, 1/2, 1/2)": [24, 24, 29, 29, 32, 32, 42, 42, 51, 51, 54, 54, 59, 59, 68, 68, 80, 80, 86, 86, 90, 90, 93, 93, 105, 105, 110, 110, 120, 120, 126, 126, 136, 136, 176, 176, 242, 242, 243, 243, 251, 251], "q = (0, 1/2, 1/2)": [27, 27, 28, 28, 32, 32, 38, 38, 51, 51, 58, 58, 68, 68, 70, 70, 81, 81, 83, 83, 85, 85, 93, 93, 105, 105, 109, 109, 116, 116, 124, 124, 139, 139, 177, 177, 238, 238, 245, 245, 253, 253]}, "dispersion_cm-1": {"(ζ, 0, 0)": {"ζ = 0": [-22, 0, 0, 0, 7, 31, 35, 39, 47, 52, 55, 58, 61, 65, 66, 70, 74, 74, 75, 85, 86, 86, 93, 97, 102, 102, 109, 109, 115, 120, 122, 141, 141, 145, 179, 182, 234, 236, 244, 246, 251, 261], "ζ = 1/4*": [-20, -6, 11, 25, 28, 29, 36, 43, 47, 53, 54, 54, 58, 64, 65, 66, 73, 74, 77, 80, 85, 87, 94, 96, 97, 104, 106, 111, 116, 122, 126, 140, 141, 144, 179, 182, 233, 236, 244, 245, 253, 261], "ζ = 1/2": [-15, -11, 16, 23, 37, 39, 43, 46, 49, 50, 50, 55, 55, 64, 65, 67, 68, 71, 79, 80, 84, 86, 86, 94, 97, 105, 107, 112, 113, 125, 132, 138, 142, 142, 179, 182, 234, 237, 243, 245, 255, 260]}, "(0, ζ, 0)": {"ζ = 0": [0, 0, 0, 7, 28, 32, 35, 39, 47, 52, 55, 58, 61, 65, 67, 70, 73, 74, 75, 85, 86, 86, 97, 98, 102, 108, 109, 115, 115, 118, 122, 122, 141, 144, 179, 180, 236, 244, 244, 246, 251, 251], "ζ = 1/4*": [9, 16, 19, 23, 31, 32, 36, 40, 49, 52, 52, 61, 64, 66, 67, 71, 74, 74, 79, 85, 85, 89, 96, 99, 100, 108, 109, 114, 115, 117, 121, 121, 141, 143, 177, 178, 238, 243, 246, 246, 249, 250], "ζ = 1/2": [22, 22, 28, 28, 32, 32, 33, 33, 49, 49, 63, 63, 67, 67, 69, 69, 79, 79, 81, 81, 88, 88, 96, 96, 104, 104, 112, 112, 115, 115, 120, 120, 141, 141, 176, 176, 241, 241, 246, 246, 248, 248]}, "(0, 0, ζ)": {"ζ = 0": [-22, 0, 0, 0, 7, 31, 35, 39, 47, 52, 55, 58, 61, 65, 66, 70, 74, 74, 75, 85, 86, 86, 93, 97, 99, 102, 108, 109, 115, 119, 122, 139, 141, 149, 179, 180, 234, 236, 244, 251, 251, 259], "ζ = 1/4*": [-17, 13, 16, 16, 27, 28, 35, 42, 46, 47, 54, 55, 61, 61, 68, 71, 75, 75, 79, 80, 86, 89, 92, 95, 96, 102, 106, 112, 115, 119, 124, 137, 141, 148, 180, 180, 234, 236, 244, 250, 252, 259], "ζ = 1/2": [8, 17, 25, 29, 31, 31, 32, 34, 44, 52, 53, 56, 58, 62, 68, 74, 75, 76, 77, 84, 86, 86, 90, 94, 94, 98, 110, 110, 115, 118, 127, 135, 140, 148, 180, 181, 234, 235, 245, 250, 252, 260]}}, "density_of_states": {"bin_width_cm-1": 20, "percent_of_modes": [3, 13, 13, 14, 15, 12, 9, 2, 4, 1, 0, 4, 10, 0], "percent_imaginary": 0.6}, "mean_frequency_cm-1": null, "zero_point_energy_meV_per_atom": null, "vibrational_entropy_J_per_K_mol_atoms": null, "isochoric_heat_capacity_J_per_K_mol_atoms": null}, "structure": {"cell": {"a": 7.205, "b": 7.317, "c": 8.978, "beta": 108.64}, "sites": [["K", "2e", 0.2162, 0.25, 0.0507], ["K", "2e", 0.272, 0.25, 0.5712], ["Co", "2e", 0.7806, 0.25, 0.2033], ["Br", "2e", 0.5819, 0.25, 0.374], ["Br", "2e", 0.6003, 0.25, 0.9255], ["Br", "4f", -0.0044, 0.4955, 0.7363]], "relaxed_in": "r²SCAN+U+rVV10 (U = 2.3 eV on Co)", "starting_structure": "a calculated one from the Alexandria database"}, "ground_state": {"method": "r²SCAN+U+rVV10", "program": "our DFT code", "energy_above_hull_meV_per_atom": 0, "magnetic_order": "antiferromagnetic"}, "notes_on_the_results": {"notes": ["There are imaginary modes at 3 of the 8 wavevectors that were calculated. The lowest calculated mode is 22i cm⁻¹ at Γ. It has 71% of its kinetic energy on Br and 28% on K. So the crystal would probably distort at 0 K, unless zero-point motion prevents it. Heat can make such a structure stable, which harmonic phonons can't show.", "The sums over the modes don't count as values, since they need every mode to be real. With every imaginary mode, which is 0.6% of all, taken as a real one of the same size, the sums over the zone give a mean frequency of 105 cm⁻¹, a zero-point energy of 19.5 meV per atom, and at 298 K an entropy of 48.4 and a heat capacity of 24.2 J/(K·mol of atoms). The lowest gap in the spectrum runs from 149 to 176 cm⁻¹.", "The forces are those of its calculated antiferromagnetic order at 0 K."]}, "run_times": {"this_property": ["Our DFT code, r²SCAN+U+rVV10 single point, 190 runs (spin-polarised): from 41 s (28 atoms, 32 k-points) to 5.5 min (56 atoms, 16 k-points) on 16 vCPUs (Intel Xeon), summing to 5.4 h.", "Our DFT code, PBEsol+U single point, 3 runs (28 atoms, spin-polarised): from 12 s (12 k-points) to 82 s (45 k-points) on 16 vCPUs (Intel Xeon), summing to 1.8 min.", "Our DFT code, PBEsol+U search for the lowest filling of the orbitals (28 atoms, 3 k-points, spin-polarised, light settings): 1.7 min on 4 vCPUs (Intel Xeon).", "Our DFT code, PBEsol+U relaxation (28 atoms, 12 k-points, spin-polarised, 5 steps): 21 s on 16 vCPUs (Intel Xeon).", "Our DFT code, PBEsol+U single point with band energies, 2 runs (28 atoms, 45 k-points, spin-polarised): 88 s (bands at 45 k-points) and 1.7 min (bands at 84 k-points) on 16 vCPUs (Intel Xeon).", "Our DFT code, PBEsol+U DFPT permittivity and Born charges with their ground state (28 atoms, 18 k-points, further k-points of its own for the field's response, spin-polarised): 6.8 min on 16 vCPUs (Intel Xeon).", "phonopy, phonon spectrum and thermal properties from given force constants (14 atoms): 4 s on 4 vCPUs (AMD EPYC).", "phonopy, phonon density of states from given force constants (14 atoms): 2 s on 4 vCPUs (AMD EPYC).", "phonopy, phonon dispersion from given force constants (14 atoms): 2 s on 4 vCPUs (AMD EPYC).", "Together these used 89 vCPU-hours."]}}